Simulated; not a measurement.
{"formula": "Ba3ZrSn2O9", "space_group": "P-3m1", "property": "Seebeck coefficient against doping and temperature", "of": {"carriers": "holes"}, "method": {"name": "Boltzmann equation at a constant relaxation time, on HSE06's bands with spin–orbit coupling, as our own script fitted them to its levels and r²SCAN's", "program": "The DFT code and BoltzTraP2 26.3.1", "known_error": "In our only tests with gaps over 1 eV in r²SCAN, on three oxides and TiCoSb, whose gaps reach 2.2 eV, it fell short of all 14 measured coefficients, typically by a third."}, "notes": ["BoltzTraP2 interpolated the bands from 157 k-points that symmetry leaves distinct, and misses further points near the edges by about 3 meV.", "Each mass is that of one parabolic band with as many holes and the same conductivity or Seebeck coefficient.", "The values without an axis are for grains of all orientations side by side.", "While one sign of carrier conducts, the coefficient depends on how the relaxation time changes with energy, and not on its length. The second set of values has scattering in proportion to the density of states, which in doped crystals missed measurements by more, nearly always falling short, and sometimes had the wrong sign.", "Doping only moves the Fermi level in the static crystal's bands, which is crude at 10²¹ per cm³. Phonon drag and polarons are left out, and whether the crystal can be so doped or so heated isn't calculated.", "The remaining notes are on the crystal's structure and ground state.", "The gap in r²SCAN is typically 20 to 30% too narrow, by our tests."], "caution": "Some of these results are doubtful; see the notes after them.", "structure": {"cell": {"a": 5.875, "c": 7.197}, "sites": [["Ba", "1a", 0, 0, 0], ["Ba", "2d", "1/3", "2/3", 0.3302], ["Zr", "1b", 0, 0, 0.5], ["Sn", "2d", "1/3", "2/3", 0.8339], ["O", "3e", 0.5, 0, 0], ["O", "6i", 0.1677, 0.8323, 0.6683]], "relaxed_in": "r²SCAN", "starting_structure": "a calculated one from the Alexandria database"}, "values": {"net_doping_per_cm3": [1e+18, 1e+19, 1e+20, 1e+21], "seebeck_coefficient_microvolt_per_K": {"300 K": [733, 535, 338, 151], "600 K": [797, 599, 401, 203], "900 K": [833, 634, 436, 238]}, "seebeck_coefficient_with_scattering_by_density_of_states_microvolt_per_K": {"300 K": [670, 472, 282, 128], "600 K": [766, 567, 370, 179], "900 K": [802, 604, 406, 209]}, "seebeck_coefficient_by_axis_microvolt_per_K": {"a": {"300 K": [734, 535, 339, 152], "600 K": [798, 600, 402, 204], "900 K": [834, 636, 438, 240]}, "c": {"300 K": [732, 534, 337, 151], "600 K": [796, 598, 399, 202], "900 K": [829, 631, 432, 234]}}, "conductivity_over_relaxation_time_1e18_per_ohm_m_s": {"300 K": [0.015, 0.15, 1.5, 15], "600 K": [0.013, 0.13, 1.3, 13], "900 K": [0.012, 0.12, 1.2, 11]}, "conductivity_over_relaxation_time_by_axis_1e18_per_ohm_m_s": {"a": {"300 K": [0.015, 0.15, 1.5, 15], "600 K": [0.014, 0.14, 1.4, 13], "900 K": [0.012, 0.12, 1.2, 11]}, "c": {"300 K": [0.015, 0.15, 1.5, 14], "600 K": [0.013, 0.13, 1.3, 13], "900 K": [0.011, 0.11, 1.1, 11]}}, "fermi_level_below_the_valence_band_top_eV": {"300 K": [-0.15, -0.09, -0.03, 0.05], "600 K": [-0.36, -0.24, -0.12, 0.02], "900 K": [-0.59, -0.41, -0.23, -0.04]}, "conductivity_mass_in_electron_masses": {"300 K": [1.9, 1.9, 1.9, 1.9], "600 K": [2.1, 2.1, 2.1, 2.2], "900 K": [2.4, 2.4, 2.4, 2.5]}, "seebeck_mass_in_electron_masses": {"300 K": [6.4, 6.4, 6.4, 6.2], "600 K": [5.3, 5.3, 5.2, 4.9], "900 K": [4.6, 4.6, 4.6, 4.4]}, "highest_power_factor_over_relaxation_time_1e10_W_per_m_K2_s": {"300 K": 33, "600 K": 53, "900 K": 63}, "doping_at_that_power_factor_per_cm3": {"300 K": 9e+20, "600 K": 1e+21, "900 K": 1e+21}, "seebeck_coefficient_at_that_power_factor_microvolt_per_K": {"300 K": 157, "600 K": 203, "900 K": 238}, "gap_of_these_bands_eV": 4.47}, "ground_state": {"method": "r²SCAN", "program": "dft", "energy_above_hull_meV_per_atom": 0, "magnetic_order": "none"}, "notes_on_the_results": {"notes": ["The bands are r²SCAN's, corrected by a fit to HSE06's own levels at 36 k-points. Near the edges the fit misses a point that is left out of it by about 4 meV, on average.", "The bands have a gap of 4.47 eV, against a gap of 3.52 eV in r²SCAN with spin–orbit coupling.", "Within 0.3 eV of their top, the valence bands have maxima at A (one valley, shared by 2 bands), at A (one valley, 0.02 eV lower) and at a point near k = (0, 0.18, 0.42) (6 valleys, 0.29 eV lower). Here k is in the reciprocal axes of the conventional cell. Valleys with a barrier of under 15 meV between them count as one.", "The highest power factor is sought among the dopings of 10¹⁷ to 10²¹ per cm³ that give the coefficient the carriers' own sign, and leave the Fermi level within 0.5 eV of the gap. At 600 and 900 K it is still rising at one of those limits."]}, "run_times": {"this_property": ["r²SCAN+SOC single point with band energies, 5 runs (15 atoms, 4×4×4 k-mesh): from 8 s (bands at 6 k-points) to 29 s (bands at 80 k-points) on 16 vCPUs (AMD EPYC), summing to 93 s.", "Gaussian-process model of a hybrid's correction to the bands, 3 runs: 2 s each on 4 vCPUs (AMD EPYC), summing to 6 s.", "HSE06+SOC single point with band energies, 2 runs (15 atoms, 18 k-points, light settings): 1.9 min (bands at 12 k-points) and 2.6 min (bands at 18 k-points) on 16 vCPUs (AMD EPYC).", "BoltzTraP2, band interpolation and Boltzmann transport (15 atoms, 15 bands, 157 irreducible k-points): 7 s on 4 vCPUs (AMD EPYC).", "BoltzTraP2, band interpolation and search for valleys (15 atoms, 15 bands, 157 irreducible k-points): 4 s on 4 vCPUs (AMD EPYC).", "Together these used 99 vCPU-minutes."]}}